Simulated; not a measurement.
{"formula": "Rh2IrAu", "space_group": "P4/mmm", "property": "optical response and colour of a metal", "method": {"name": "r²SCAN", "program": "dft", "known_error": "In our tests on 21 metals, its reflectance near 633 nm missed the measured one by 4 percentage points in the median, but by 19 to 28 in copper, TiN and AuAl₂, and in an earlier test by 38 in VN."}, "notes": ["The spectrum is that of independent particles, without local fields or spin–orbit coupling. The free electrons' damping isn't calculated, but taken as 0.1 eV. The transitions between bands are smeared by 0.1 eV, and their lifetimes, which would smooth peaks and dips, are left out.", "A reflectance is a flat surface's at normal incidence, and the colour is that of its mirror reflection in daylight. They and ε are means over polarisations. The film is free-standing and has that mean ε, and the sunlight is AM1.5G. The sphere is far smaller than the wavelength, and a value for a range is a mean over photon energy.", "r²SCAN puts the filled d bands of Au too high, so any transitions from them begin too low, in a true metal by some tenths of an eV.", "The lowest plasmon is taken as the first energy at which ε₁ rises through zero with an ε₂ under 2, or under 5 if that zero is sharp."], "structure": {"cell": {"a": 2.747, "c": 7.828}, "sites": [["Rh", "2g", 0, 0, 0.2319], ["Ir", "1c", 0.5, 0.5, 0], ["Au", "1d", 0.5, 0.5, 0.5]], "relaxed_in": "r²SCAN", "starting_structure": "a calculated one from the Alexandria database"}, "values": {"unscreened_plasma_energy_of_free_electrons_eV": 6.71, "least_unscreened_plasma_energy_over_polarisations_eV": 5.95, "polarisation_of_plasmon_and_onset": "across c", "lowest_plasmon_eV": null, "interband_onset_eV": null, "reflectance_percent": {"450 nm": 70, "550 nm": 77, "633 nm": 78, "650 nm": 78}, "permittivity_at_633_nm": {"ε1": -26, "ε2": 30}, "interband_ε2": {"0.5 eV": 181, "0.75 eV": 118, "1 eV": 98, "1.25 eV": 65, "1.5 eV": 47, "2 eV": 29, "3 eV": 15, "5 eV": 5.3}, "plasmonic_quality_−ε1/ε2_at_633_nm": 0.87, "colour_CIELAB": {"L*": 90, "a*": -2, "b*": 5, "C*": 5}, "sunlight_absorbed_by_an_opaque_piece_percent": 21, "daylight_through_a_10_nm_film_percent": 13, "width_of_hyperbolic_range_eV": 0.0, "absorption_of_a_small_sphere_in_water_um2_per_um3": {"400 to 700 nm": 9.4, "700 to 1350 nm": 1.7}, "mean_interband_ε2_from_800_to_2500_nm": 96}, "ground_state": {"method": "r²SCAN", "program": "dft", "energy_above_hull_meV_per_atom": 72, "magnetic_order": "none"}, "notes_on_the_results": {"notes": ["The free electrons' plasma energy is 6.71 eV (7.1 across c and 6.0 along c). The plasmon is given for light polarised across c, where the crystal conducts best. That polarisation's ε₁ first rises through zero at 9.90 eV, but with an ε₂ of 2.6 that is too damped to count as a plasmon. With such a loss a zero counts only if its width is under a fifth of its energy, and this one's width is 7.33 eV. That polarisation has no plasmon up to 24 eV.", "Up to 8 eV, the mean ε₂ of the transitions between bands has a local peak of 184 at 0.5 eV. For light polarised across c, the ε₂ of the transitions between bands is already over 1 at 0.3 eV, the lowest energy that is looked at, so no onset is given.", "The absorption of a small sphere of it in water has no strong, clear peak between 0.5 and 5 eV, but rises to 86 μm² per μm³ by 5 eV. The sphere's plasmon needs ε₁ near −3.5 and a small ε₂."]}, "run_times": {"this_property": ["r²SCAN single point with independent-particle optics (4 atoms, 968 k-points, 484-point k-mesh for the optics, 71 bands, k·p interpolation between the k-points): 35 s on 4 vCPUs (Intel Xeon)."]}}